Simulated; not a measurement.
{"formula": "Zr5CBi3", "space_group": "P6_3/mcm", "property": "relaxed structure and formation energy", "method": {"name": "r²SCAN", "program": "dft", "known_error": "On compounds other than oxides and halides in our tests, it missed measured formation enthalpies by 0.06 eV per atom and volumes by 1.6% on average. Its competing phases and elements may have used any of our builds. Put on one zero, their energies agreed within 0.13 meV per atom in nine of ten, but about one magnetic run in fifty ended in another state."}, "notes": ["A learned potential took the relaxation's first steps, and DFT finished it. No distortion of lower symmetry was looked for, except any that an order of spins or orbitals brings, so the crystal may be unstable against one.", "The hull is built from a list of measured and predicted phases of these elements, in the same method. Most of those were relaxed by a learned potential and then loosely by DFT, which in a few left the potential's cell as it was.", "In our tests the cohesive energies of 22 transition metals missed by 0.4 eV per atom on average, and a compound carries its elements' errors in proportion.", "Without spin–orbit coupling, which lowers free atoms of Tl, Pb, Bi and Po, the cohesive energy is too high.", "The states at the Fermi level are averaged over about 0.1 eV.", "A label such as Zr1 counts that element's sites, in the structure's order.", "The formation energy is relative to ω-Zr (lower in r²SCAN than its usual form), graphite and rhombohedral Bi.", "Our list of phases has no other structure of this formula, so none was compared."], "structure": {"cell": {"a": 8.609, "c": 5.949}, "sites": [["Zr", "4d", "1/3", "2/3", 0], ["Zr", "6g", 0.213, 0, 0.25], ["C", "2b", 0, 0, 0], ["Bi", "6g", 0.5966, 0, 0.25]], "relaxed_in": "r²SCAN", "before_relaxation": {"source": "a calculated one from the Alexandria database", "space_group": "P6_3/mcm", "cell": {"a": 8.666, "c": 5.966}, "sites": [["Zr", "4d", "1/3", "2/3", 0], ["Zr", "6g", 0.2121, 0, 0.25], ["C", "2b", 0, 0, 0], ["Bi", "6g", 0.5964, 0, 0.25]]}}, "values": {"formation_energy_eV_per_atom": -0.58, "energy_above_hull_meV_per_atom": 28, "cohesive_energy_eV_per_atom": 5.35, "band_gap_eV": 0.0, "states_at_fermi_level_per_eV_per_atom": 0.67, "unenhanced_sommerfeld_coefficient_mJ_per_K2_per_mol_of_atoms": 1.57, "density_g_per_cm3": 9.53, "volume_Å3_per_atom": 21.21, "magnetic_order": "none", "formation_energy_with_spin_orbit_eV_per_atom": -0.548, "band_gap_with_spin_orbit_eV": 0.0, "states_at_fermi_level_with_spin_orbit_per_eV_per_atom": 0.63, "dimensions_of_bonding": 3, "is_polar": false, "nearest_neighbours_Å": {"Zr–C": 2.36, "Zr–Zr": 2.97, "Zr–Bi": 3.01}, "neighbours": {"Zr1": "2 Zr at 2.97 Å and 6 Bi at 3.01 Å", "Zr2": "2 C at 2.36 Å (78° apart), 5 Bi (2 at 3.01, 1 at 3.30 and 2 at 3.40 Å) and 6 Zr (2 at 3.18 and 4 at 3.49 Å)", "C": "6 Zr at 2.36 Å [CZr₆ octahedron, angles 85 to 95°]", "Bi": "9 Zr (6 at 3.01, 1 at 3.30 and 2 at 3.40 Å) and 2 Bi at 3.41 Å"}, "lowest_mixture_of_other_formulas": [{"formula": "Zr3CBi", "space_group": "Cmcm", "share_of_atoms": 0.556, "formation_energy_eV_per_atom": -0.712, "structure_is_from": "OQMD"}, {"formula": "ZrBi", "space_group": "Cmcm", "share_of_atoms": 0.444, "formation_energy_eV_per_atom": -0.477, "structure_is_from": "the Materials Project"}], "energy_above_that_mixture_meV_per_atom": 28}, "notes_on_the_results": {"notes": ["The values with spin–orbit coupling rest on a further run, with no atom moved. All the others leave it out. In our tests on four compounds of Pb, formation energies lay 0.12 eV per atom below measured enthalpies on average without the coupling, and 0.03 below with it. The coupling's change in the states at the Fermi level is only rough, above all near a band's edge, since its tetrahedra aren't corrected for the bands' curvature.", "The relaxed crystal is itself among the listed phases, one built by analogy with a form of Zr₅CSb₃.", "No lower state came from starting with parallel or opposed spins."]}, "run_times": {"relaxation_and_ground_state": ["The learned potential PET-MAD, first guess at the structure, which DFT may not use (18 atoms): 13 s on 4 vCPUs (AMD EPYC).", "r²SCAN single point, 6 runs (18 atoms): from 18 s (96 k-points, light settings) to 59 s (96 k-points, spin-polarised, light settings) on 4 vCPUs (Intel Xeon), summing to 4.1 min.", "r²SCAN single point, 6 runs: from 18 s (18 atoms, 96 k-points, spin-polarised, light settings) to 33 s (36 atoms, 48 k-points, spin-polarised, light settings) on 16 vCPUs, summing to 2.4 min.", "r²SCAN relaxation (18 atoms, 175 k-points, 5 steps): 10 s on 16 vCPUs (AMD EPYC).", "r²SCAN single point with band energies (18 atoms, 175 k-points, bands at 78 k-points): 13 s on 16 vCPUs (AMD EPYC).", "r²SCAN single point with density of states (18 atoms, 80 k-points, 640-point k-mesh for the density of states): 20 s on 16 vCPUs (Intel Xeon).", "r²SCAN+SOC single point with density of states (18 atoms, 80 k-points, 640-point k-mesh for the density of states): 50 s on 16 vCPUs (Intel Xeon).", "Together these used 81 vCPU-minutes."]}}